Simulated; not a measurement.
{"step": "Si3H8* → SiH3SiHSiH3* + H*", "covered_by": "C6H6*, 3 in the cell, or 1.8 a nm²", "abbreviations": {"C6H6": "benzene, C6H6"}, "face": "tetragonal MoSi₂(112)", "about": "Part of a network of reactions for the thermal atomic layer deposition of MoSi2 on itself. The slab was cut from the crystal at rev-vdW-DF2's lattice (a = 3.215, c = 7.867 Å), and is 8.3 Å thick, with its lowest 57% of atoms held and Si outermost. In rev-vdW-DF2 it had the lowest surface energy of 19 endings of 9 low-index faces that aren't polar, each in its smallest cell, at chemical potentials midway between those of the film's equilibria with its two neighbouring solids. In rev-vdW-DF2's tests of this slab with Cl, CO and an adatom, a finer k-mesh than the energies' moved an energy of adsorption by up to 0.02 eV (1.8%), a wider cell (where the site was the same) by 0.03 eV (2.3%), and more held layers by 0.09 eV (7.4%), where the percentages are of those energies' mean size. Its outer atoms shift off their symmetric places, in patterns that lie within 0.02 eV a cell of one another. The film is taken to be this form of the crystal, though it may grow in another, or be amorphous.", "method": "Plane-wave PAW DFT in our DFT code. rev-vdW-DF2 made the structures and vibrations, from starts that learned potentials proposed, and r²SCAN+rVV10, optB88-vdW and RPBE are single points on those structures. optB88-vdW is close kin to rev-vdW-DF2, so their agreement shows little. RPBE has no dispersion, so it binds large fragments too weakly, to the slab and to each other. A star marks what is adsorbed. Energies are electronic, with no zero-point energy unless they say so. PET-MAD ran with D3 dispersion. The slab is Mo32Si80, with its lowest 64 atoms held, in a cell of 1.65 nm² by 25 Å, with a dipole correction. Its k-mesh is 2×2 shifted for structures and 2×2 shifted for energies, which are extrapolated from a Gaussian smearing of 0.2 eV. Each energy had a search for lower electronic states. rev-vdW-DF2's also tested for a magnet, and the other methods have spin only where it found one. In a bond or a structure the slab's atoms are marked (s) and the layer's (l), and z is from the slab's highest atom under the layer alone. Atoms count as bonded within 1.22 times the sum of their covalent radii plus 0.1 Å, and hollows of different stacking aren't told apart. Wavenumbers are with the slab held still, so by the reduced mass the stretch of a bond to one of its atoms is too low, by up to about half where that atom is much the lighter. The layer is held still too, so the stretch of a heavy atom's bond to one of its light atoms can be several times too low. The layer's copies are spectators, and whatever the equation names is added to them. Every structure has that same count, which stay whole on the slab but are arranged anew, and its energy is taken against the layer alone, as its own search arranged it, which needn't be the lowest way. What is added can squeeze the spectators into the rest of a small cell, which can cost more than on a wide face at this coverage. Only a metal atom that is added, bare or in a complex, may bond to spectators, and not if one of its ligands is their like. Any other bond to one counts as another species, and so as another step. Whether such a layer would form, or last at a process's temperature, isn't tested here. Each reactant and product is at its lowest found, in a cell of its own with the whole layer. But Si3H8* was sought by landing the free molecule, so a lower form may lie behind a barrier. A path may pass through such a form, and the values still count from the given one.", "the_layer_alone_in_rev-vdW-DF2": {"copies_by_their_bonds": {"C to 1 Si (×2)": 3}}, "search": "The learned potential PET-MAD began 18 scans and 40 guesses with the bonds half made, tried tops in 64 further arrangements of the spectators, and refined the lowest. DFT tried 3 of its lowest paths, and a lower one may exist. Moves between sites, of the spectators too, are taken to be faster than the step.", "known_errors": ["Against 15 barriers of small molecules on Ru, Rh, Ir and NiAl, derived from measurements (three are those of functionals that match molecular beams, one of them RPBE), the mean absolute error was 0.41 eV (46% of the mean size) in rev-vdW-DF2, 0.50 (55%) in r²SCAN+rVV10, 0.35 (39%) in optB88-vdW and 0.16 (18%) in RPBE. On average rev-vdW-DF2 put the 7 from the gas 0.56 eV (77%) too low, the 5 splittings on the surface 0.29 eV (31%) too low and the 3 recombinations 0.28 eV (22%) too high. In rev-vdW-DF2, 29 differences between them of over 0.2 eV (0.87 on average) were 58% off, and 86% had the right sign. So rev-vdW-DF2 missed our pass mark (0.2 eV and 25%, with differences under 50% off and 85% right in sign). RPBE met it. Trends between faces are barely tested. No measured case had a halogen, a precursor or a large ligand, or was on Mo or a silicide.", "That check is of clean faces. Among spectators only two values were checked, water's binding among O on Ru and CO's barrier to burning among O on Rh (with 0.44 of a layer, against the measured 0.5), and the mean absolute error was 0.18 eV (20% of the mean size) in rev-vdW-DF2, 0.33 (37%) in r²SCAN+rVV10, 0.18 (21%) in optB88-vdW and 0.27 (30%) in RPBE. These are too few for a pass.", "A lower arrangement may exist. A fragment that is no step's reactant has seldom had such a start.", "Of 161 random states and tops on covered faces, a search twice as long from another seed found one lower by over 0.1 eV for 29 (18%), by 1.12 eV at most, and only a higher one for 25. It found one for 1 of the 2 that had none.", "In 14 random cases with no spin in the narrower cells, VASP's r²SCAN+rVV10 gave the saddles' heights over their two ends within 0.008 eV of this program's on average (1.0% of their mean size), and 0.04 eV at worst."], "outcome": "The top is a saddle that was converged on DFT's forces, with a negative curvature along its mode. DFT relaxations from its two sides gave the structures before and after it. Those could stop at 0.05 eV/Å, so either may be a shelf and no true minimum.", "top_above_the_reactants_eV": {"covered": {"rev-vdW-DF2": 0.63, "r²SCAN+rVV10": 0.61, "optB88-vdW": 0.7, "RPBE": 0.93, "range": "0.32 eV, 45% of their mean size (0.09 eV without RPBE)"}, "clean": {"rev-vdW-DF2": 0.38, "r²SCAN+rVV10": 0.33, "optB88-vdW": 0.46, "RPBE": 0.43}}, "top_above_the_free_molecule_eV": {"covered": {"rev-vdW-DF2": -0.06, "r²SCAN+rVV10": -0.02, "optB88-vdW": -0.14, "RPBE": 1.31, "range": "1.45 eV, 379% of their mean size (0.12 eV without RPBE)", "signs": "differ, but only by RPBE's"}, "clean": {"rev-vdW-DF2": -0.16, "r²SCAN+rVV10": -0.19, "optB88-vdW": -0.18, "RPBE": 0.7}}, "top_above_the_products_eV": {"covered": {"rev-vdW-DF2": 1.41, "r²SCAN+rVV10": 1.46, "optB88-vdW": 1.47, "RPBE": 1.51, "range": "0.10 eV, 7% of their mean size (0.06 eV without RPBE)"}, "clean": {"rev-vdW-DF2": 1.6, "r²SCAN+rVV10": 1.71, "optB88-vdW": 1.67, "RPBE": 1.65}}, "reaction_energy_eV": {"covered": {"rev-vdW-DF2": -0.79, "r²SCAN+rVV10": -0.85, "optB88-vdW": -0.77, "RPBE": -0.58, "range": "0.27 eV, 36% of their mean size (0.08 eV without RPBE)", "signs": "agree"}, "clean": {"rev-vdW-DF2": -1.22, "r²SCAN+rVV10": -1.37, "optB88-vdW": -1.2, "RPBE": -1.22}}, "rise_of_the_top_from_the_clean_face_eV": {"rev-vdW-DF2": 0.11, "r²SCAN+rVV10": 0.17, "optB88-vdW": 0.04, "RPBE": 0.61, "range": "0.57 eV, 245% of their mean size (0.13 eV without RPBE)", "signs": "agree"}, "rates": {"about": "By transition-state theory, at kT/h over the highest in free energy of the top and the two sides, with no tunnelling, diffusion or count of equivalent paths. Where two fragments meet, a constant is per site, and is to be multiplied by both coverages. The adsorbate's atoms vibrate harmonically on a rigid slab, with imaginary modes and those under 50 cm⁻¹ raised to that, which understates the entropy of what is loosely bound. They leave out the layer's own vibrations and the entropy of its arrangements.", "°C": [200, 300, 400], "forward": {"rev-vdW-DF2_zero_point_change_to_the_top_eV": -0.04, "rev-vdW-DF2_prefactor_over_the_top_at_300_°C_per_s": "1.6e+11", "log10_rate_constant_per_s": {"rev-vdW-DF2": [5.0, 6.1, 6.8], "r²SCAN+rVV10": [5.2, 6.3, 7.0], "optB88-vdW": [4.2, 5.4, 6.3], "RPBE": [1.7, 3.4, 4.5], "range": [3.5, 2.9, 2.5], "range_without_RPBE": [1.0, 0.9, 0.7]}}, "backward": {"rev-vdW-DF2_zero_point_change_to_the_top_eV": -0.04, "rev-vdW-DF2_prefactor_over_the_top_at_300_°C_per_s": "3.3e+12", "log10_rate_constant_per_s": {"rev-vdW-DF2": [-2.1, 0.4, 2.2], "r²SCAN+rVV10": [-2.7, 0.0, 1.9], "optB88-vdW": [-2.8, -0.1, 1.8], "RPBE": [-3.2, -0.4, 1.5], "range": [1.1, 0.8, 0.7], "range_without_RPBE": [0.7, 0.5, 0.4]}}, "from_the_gas": {"about": "Of an ideal gas that is trapped at every collision, and then either leaves or takes this step, on 15 sites a nm². It assumes a free way to where the path begins, which may be a ready hole in the layer, so the real chance may be orders of magnitude lower.", "collisions_per_site_and_s_at_10_Pa": [8400.0, 7600.0, 7000.0], "log10_chance_per_collision_if_the_way_in_is_free": {"rev-vdW-DF2": [-4.5, -4.5, -4.5], "r²SCAN+rVV10": [-4.8, -4.8, -4.7], "optB88-vdW": [-3.6, -3.7, -3.8], "RPBE": [-19.0, -16.5, -14.7], "range": [15.4, 12.8, 10.9], "range_without_RPBE": [1.2, 1.1, 0.9]}}}, "in_rev-vdW-DF2": {"apart": {"Si3H8*": "it lies clear of the slab", "H*": "H to 1 Si", "SiH3SiHSiH3*": "Si to 1 Si"}, "along_the_path": {"before": {"eV_against_the_top_on_the_structures_mesh": -0.62, "parting_Si5–H6_Å": 1.5, "bonded": "it lies clear of the slab"}, "top": {"eV_against_the_top_on_the_structures_mesh": 0.0, "parting_Si5–H6_Å": 1.82, "bonded": "Si to 1 Si; H to 1 Si"}, "after": {"eV_against_the_top_on_the_structures_mesh": -0.58, "parting_Si5–H6_Å": 3.25, "bonded": "Si to 1 Si; H to 1 Si"}}, "at_the_top": {"bonds_to_the_slab_Å": {"Si5–Si(s)": [2.8], "H6–Si(s)": [1.58]}, "own_bonds_Å": {"Si1–H2": 1.5, "Si1–H3": 1.5, "Si1–H4": 1.5, "Si1–Si5": 2.36, "Si5–H6": 1.82, "Si5–H7": 1.52, "Si5–Si8": 2.35, "Si8–H9": 1.5, "Si8–H10": 1.5, "Si8–H11": 1.5}, "bader_charge_e": -0.5, "bader_charges_e": {"Si1": 1.89, "Si5": 0.83, "Si8": 1.92}, "work_function_eV": {"the_layer_alone": 4.27, "with_it": 4.44}, "wavenumbers_cm-1": "153i 37 64 85 93 117 128 167 226 364 387 434 444 462 490 509 544 681 755 816 835 893 902 911 917 1656 1976 2104 2110 2124 2126 2133 2149", "to_the_nearest_spectators_Å": ["Si1–H(l) 2.85", "Si1–H(l) 2.96", "H4–H(l) 3.30"], "structure_Å": "Si1 0.00 0.00 2.86; H2 0.99 -0.23 3.96; H3 -1.11 0.83 3.43; H4 0.69 0.77 1.77; Si5 -0.79 -2.11 2.16; H6 -0.35 -3.67 1.34; H7 0.00 -2.90 3.18; Si8 -2.98 -2.41 2.95; H9 -2.93 -2.74 4.41; H10 -3.77 -1.15 2.79; H11 -3.70 -3.52 2.24; Si(s) -0.90 -1.25 -0.51; Si(s) -0.03 -3.97 -0.18; H(l) -0.17 2.83 2.54; H(l) 2.92 -0.32 2.51; H(l) 2.17 3.66 2.36"}}, "notes": ["Some of the clean face's values are from a cell of another width.", "The two faces' tops are bound in unlike ways, so their difference includes a change of path.", "In RPBE the reactant lies above the free molecule at this structure, so barriers and rates from that state mean little there."], "doubts": ["Some of these results are doubtful; see the notes after them."], "notes_on_the_results": {"doubts": ["In rev-vdW-DF2 2 of 4 starts of H* didn't stay as they were. The lowest of those bonded to a spectator, or changed or pushed off one, 0.05 eV below the given state, which may be short-lived."]}, "run_times": ["a search for a fragment's layers with the learned potential PET-MAD (172 atoms): 1,796 s on 16 vCPUs (AMD EPYC).", "anneals by molecular dynamics, and relaxations with a learned potential, and not DFT (148 atoms): 67 s on one shared H100.", "relaxations with a learned potential, and not DFT (148 atoms): 3 s on one shared H100.", "rev-vdW-DF2 relaxation of a slab in our DFT code, 5 runs (148 atoms): 180 to 809 s each on 16 vCPUs (AMD EPYC, Intel Xeon).", "rev-vdW-DF2 single point on a slab in our DFT code, with a search for lower electronic states, 3 runs (148 to 159 atoms): 31 to 926 s each on 16 vCPUs (AMD EPYC, Intel Xeon).", "a search for a fragment's poses with the learned potential PET-MAD (123 atoms): 617 s on 16 vCPUs (AMD EPYC).", "a search for a step's saddles with the learned potential PET-MAD, 2 runs (123 to 159 atoms): 2,392 to 2,730 s each on 16 vCPUs (Intel Xeon).", "a search for a fragment's poses among spectators with the learned potential PET-MAD (159 atoms): 1,487 s on 16 vCPUs (AMD EPYC).", "rev-vdW-DF2 search for a saddle and its ends in our DFT code, with the learned potential PET-MAD choosing the steps (159 atoms): 1,018 s on 16 vCPUs (AMD EPYC).", "r²SCAN+rVV10 single point on a slab in our DFT code, with a search for lower electronic states, 2 runs (148 to 159 atoms): 95 to 110 s each on 16 vCPUs (AMD EPYC).", "optB88-vdW single point on a slab in our DFT code, with a search for lower electronic states, 2 runs (148 to 159 atoms): 38 to 46 s each on 16 vCPUs (AMD EPYC).", "RPBE single point on a slab in our DFT code, with a search for lower electronic states, 2 runs (148 to 159 atoms): 46 to 58 s each on 16 vCPUs (AMD EPYC, Intel Xeon).", "rev-vdW-DF2 force constants of an adsorbate by finite differences in our DFT code, 2 runs (159 atoms): 554 to 1,144 s each on 16 vCPUs (AMD EPYC, Intel Xeon)."]}